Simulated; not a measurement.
{"formula": "Ba2IrAl2", "space_group": "R-3m", "property": "orbital make-up of the electronic states", "method": {"name": "r²SCAN, with Löwdin's projections of the states", "program": "our DFT code", "known_error": "In our tests on 61 crystals, our DFT code and VASP agreed within 0.05 eV on a centre and 1 point on a share nine times in ten, but another choice of orbitals often changes a share by 10 to 60% of itself, and typically moves a centre by 0.1 eV, or by 0.3 for an early metal's d and 0.7 for a metal's p."}, "notes": ["Our DFT code projects the states on free atoms' orbitals, made orthogonal by Löwdin's method, and our own script averages over energy, so counts and shares are approximate.", "A shell's centre is the mean energy of the middle 80% of its filled states, over all its element's atoms, and its marks are the means around their 10% and 90% points. Its count includes its share of the bonds, so a formally empty shell has one too.", "Energies are from the Fermi level, and states are counted down to −12 eV, or −17 for Ba 5p and Al 3p. A shell may have gaps between its marks, so its centre is a mean and needn't be a level. Weight in a distant band can pull a mark far out, and the centre too.", "Densities of states are of both spins, and are converged to about 5%, except beside narrow peaks and in dips. Those at the Fermi level are averaged over about 0.1 eV, so beside a steep edge they take in its tail.", "The rest of the states lies in shells that aren't named, such as most elements' outer s, or in no orbital, as between the atoms. Most metals' empty p shells aren't projected on, so their neighbours' counts and shares take in part of that weight.", "The empty d shell of Ba is projected on for the shares, and not for the counts.", "The d shell of Ba is wide enough to take in part of the neighbours' states, so its weight at the Fermi level can be too high.", "These states are calculated without spin–orbit coupling, which would split Ba 5p and Ir 5d.", "The remaining notes are on the crystal's structure and ground state.", "r²SCAN can give a metal moments that are too large, or that the real one lacks, and can choose the wrong order."], "structure": {"cell": {"a": 4.319, "c": 29.687}, "sites": [["Ba", "6c", 0, 0, 0.4326], ["Ir", "3a", 0, 0, 0], ["Al", "6c", 0, 0, 0.3167]], "relaxed_in": "r²SCAN", "starting_structure": "a calculated one from the Alexandria database"}, "values": {"filled_shells": {"Ba 5p": {"electrons_per_atom": 6.0, "centre_eV": -14.27, "lower_mark_eV": -14.5, "upper_mark_eV": -14.1}, "Ir 5d": {"electrons_per_atom": 8.3, "centre_eV": -2.63, "lower_mark_eV": -4.6, "upper_mark_eV": -1.4}, "Al 3p": {"electrons_per_atom": 2.5, "centre_eV": -2.93, "lower_mark_eV": -7.4, "upper_mark_eV": -0.4}}, "states_at_the_fermi_level_per_eV_per_atom": 0.57, "mean_states_per_eV_per_atom_in_ranges_from_the_fermi_level": {"−1.5 to 0 eV": 0.65, "−0.3 to 0 eV": 0.66, "0 to 0.3 eV": 0.71, "0 to 1.5 eV": 0.68}, "shares_at_the_fermi_level_percent": {"Ba 5d": 50, "Al 3p": 24, "Ir 5d": 13, "the rest": 13}, "states_at_the_fermi_level_per_eV_per_atom_of_its_element": {"Ba 5d": 0.72, "Ir 5d": 0.37, "Al 3p": 0.34}}, "ground_state": {"method": "r²SCAN", "program": "our DFT code", "energy_above_hull_meV_per_atom": 26, "magnetic_order": "antiferromagnetic"}, "notes_on_the_results": {"notes": ["Within 1.5 eV of the Fermi level the density of states, per eV and atom and averaged over about 0.1 eV, is highest (1.11) at +0.80 eV. It stays above half of that from −0.03 to +1.13 eV. Within 1.5 eV of the Fermi level it is lowest (0.27) at −1.45 eV."]}, "run_times": {"this_property": ["Our DFT code, r²SCAN single point with density of states, 8 runs (10 atoms, 18×18×18 k-mesh for the density of states, spin-polarised): from 2.4 min (10×10×10 k-mesh) to 12 min (14×14×14 k-mesh) on 16 vCPUs (AMD EPYC), summing to 47 min.", "Of these, the runs added for the analysis of the shells (methods run: r²SCAN) used 6.2 vCPU-hours.", "Of these, the runs added for the analysis of the Fermi level (methods run: r²SCAN) used 6.3 vCPU-hours.", "A calculation may also rest on runs that weren't added for it."]}}